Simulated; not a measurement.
{"property": "hyperfine couplings of a paramagnetic defect, as ESR and ENDOR would see them", "host": "θ-Al₂O₃", "formula": "Al2O3", "defect": "Si on a site of Al next to Si on a site of Al", "symbol": "Si_Al–Si_Al", "charge": -1, "spin_S": "1/2", "lies_on": "site 1 of Al's 2 kinds (4 O at a mean 1.77 Å in the crystal) and site 2 of Al's 2 kinds (6 O at a mean 1.93 Å in the crystal)", "method": "Every coupling is calculated by DFT, and not measured, in the plane-wave PAW program VASP 6.6.1 (a patched build), with the tensors as in Szász, Hornos, Marsman and Gali (Phys. Rev. B 88, 075202). Each is under its method's name: the screened hybrid HSE06; DD-PBE0, an unscreened hybrid with a share of 1/ε∞ = 0.332 of exact exchange (with ε∞ from r²SCAN in our DFT code); the meta-GGA r²SCAN; or the GGA PBEsol. With less exact exchange a trapped carrier tends to spread further. The cell has 190 sites, on r²SCAN's lattice from our DFT code, with the Γ point alone, a cutoff of 400 eV and the PAW files Al_GW, O and Si_GW. The starting structure and the spin came from an earlier search over sites, shapes and spins, in r²SCAN and HSE06 in our DFT code. HSE06 relaxed it at that spin, aiming at forces under 0.05 eV/Å. Each method was then made self-consistent at that one structure and spin, from HSE06's orbitals. The contact term includes VASP's perturbative term for the core's polarisation at O, which VASP finds with a GGA's potential in every method. It leaves out the frozen core's polarisation at Al and Si. The calculation is scalar-relativistic, with no spin–orbit coupling, and so has no g shift and no orbital term. It has no vibrations either. Nuclear spins, moments and abundances are from EasySpin's table, after Stone (IAEA INDC(NDS)-0658 and 0650).", "lab_check": "For nuclei other than transition-metal guests' own, the method passed its check against 73 measured couplings of 45 centres: HSE06's median error in a coupling's size was 7%, with 65 within 30%. DD-PBE0's was 7%, r²SCAN's 10% and PBEsol's 19%. HSE06's median error in 16 measured quadrupole couplings' sizes was 8%, and 58 of 71 centres had the point group of their source's model. Signs weren't checked, and many of the measured values were read from abstracts or from others' tables. Another 8 measured centres have no finished calculation.", "known_error": "In tests in HSE06 on a few centres, the largest coupling of the atom with the most spin changed by up to 7% in a cell twice as large (5 centres, in SiC, AlN, Si₃N₄ and HfO₂), by up to 3% with a higher cutoff and finer grids (9 centres), and by under 1% when relaxed further (10). In the first two of those tests, weaker couplings changed by up to 11% and 6%. All of those were at the Γ point. For five more centres in smaller cells of InGaZnO₄, In₂O₃ and ZnO, three of them at a mean-value point, the higher cutoff and finer grids changed none by over 4%. In narrower gaps the spin reaches further, and the errors are larger: for Se⁺ in Si, in PBEsol, 512 sites on a mesh changed the nearest Si's coupling by about 20%, and a weaker one by over a factor of two. Each PAW file was tested on a few small radicals or free ions, against all-electron X2C in PySCF in the same functional, with the coupling's operator by our own code. Each isotope below has VASP's error in a for the worst test with s-like spin, and for the worst with pure p or d spin, whose a comes from polarisation alone, where there was such a test. Those errors are percentages of the all-electron HSE06 value, and a positive one lies on the side away from zero. With p or d spin, much of r²SCAN's and PBEsol's difference from HSE06 in a is this error in the core's treatment, so b and the atoms' spins compare the functionals more fairly. The field gradients weren't tested in that way. Quadrupole couplings of B, Zn, Ga, Ge and In may be somewhat off. Searching 61 defects again, with three times the random moves, found a lower state at 7 of their 183 stable charges (4%).", "definitions": "Couplings are for H = S·A·I, with the state's whole spin S, and include the sign of the isotope's magnetic moment. The isotropic part a is the contact term. The axial part b is half of the dipolar principal value of largest size, so an axial tensor has a + 2b along its axis and a − b across it. At g = 2, 28.0 MHz splits a line by 1 mT. Vzz is the electric field gradient's principal value of largest size, and η is |Vxx − Vyy|/|Vzz|. In the methods other than HSE06, b and Vzz are from the principal values whose axes lie nearest to HSE06's. An atom's spin is the net spin, in electrons, of all the space that is nearer to it than to any other atom, so a vacancy's is shared among its neighbours. The parts by angular momentum are those within its PAW sphere, which misses much of a diffuse orbital and can take in some of a neighbour's. Places are in Å from the defect's middle. They and the axes are in the Cartesian frame of the primitive cell below. A small v is a vacancy.", "notes": ["In the search this charge was never the lowest, at any Fermi level in the gap, so it would be seen only out of equilibrium, as after light or irradiation.", "The quadrupole coupling of Al may be somewhat too small, through its PAW file."], "structure_in_HSE06": {"in_words": "One Si lies 0.35 Å from a 4-fold site of Al, with 3 O at 1.62 to 1.66 Å and 1 Si at 2.23 Å. One Si lies between the sites, with 3 O at 1.67 to 1.70 Å and 1 Si at 2.23 Å. A 6-fold site of Al is empty, 3.37 Å from the Si and 1.24 Å from the Si. Those two atoms are 2.23 Å apart.", "atoms_as_element_x_y_z_spin": ["Si 1.82 0.00 -0.40 0.06", "Si -0.40 0.00 -0.15 0.23", "O 1.82 0.00 -2.03 0.03", "O 2.60 -1.37 0.14 0.01", "O 2.60 1.35 0.15 0.01", "O 0.04 0.00 1.46 0.02", "O -1.08 -1.52 -0.49 0.08", "O -1.08 1.52 -0.50 0.08", "O -3.36 0.00 0.19 0.00", "O -1.62 1.79 2.13 0.00", "O -1.62 -1.79 2.14 0.00"]}, "spin_on_all_atoms_by_element": {"HSE06": {"Al": 0.34, "O": 0.37, "Si": 0.29}, "DD-PBE0": {"Al": 0.34, "O": 0.37, "Si": 0.29}, "r²SCAN": {"Al": 0.34, "O": 0.38, "Si": 0.28}, "PBEsol": {"Al": 0.34, "O": 0.38, "Si": 0.28}}, "isotopes": {"²⁹Si": {"I": "1/2", "γ/2π_MHz/T": -8.465, "natural_abundance_percent": 4.6832, "tests_on_radicals": {"with s-like spin": {"all_electron_a_in_HSE06_MHz": -416, "VASP's_error_percent": {"HSE06": 1, "r²SCAN": -5, "PBEsol": 2}}, "with pure p spin": {"all_electron_a_in_HSE06_MHz": -145, "VASP's_error_percent": {"HSE06": 3, "r²SCAN": -15, "PBEsol": 8}}, "VASP's_error_in_b_in_HSE06_percent": -1}}, "¹⁷O": {"I": "5/2", "γ/2π_MHz/T": -5.774, "Q_barn": -0.0256, "natural_abundance_percent": 0.038, "tests_on_radicals": {"with s-like spin": {"all_electron_a_in_HSE06_MHz": -275, "VASP's_error_percent": {"HSE06": 3, "r²SCAN": 15, "PBEsol": 6}}, "with pure p spin": {"all_electron_a_in_HSE06_MHz": -58.8, "VASP's_error_percent": {"HSE06": 5, "r²SCAN": 69, "PBEsol": 19}}, "VASP's_error_in_b_in_HSE06_percent": 2}}, "²⁷Al": {"I": "5/2", "γ/2π_MHz/T": 11.103, "Q_barn": 0.1466, "natural_abundance_percent": 100.0, "tests_on_radicals": {"with s-like spin": {"all_electron_a_in_HSE06_MHz": 640, "VASP's_error_percent": {"HSE06": -1, "r²SCAN": -5, "PBEsol": 0}}, "with pure p spin": {"all_electron_a_in_HSE06_MHz": -118, "VASP's_error_percent": {"HSE06": 4, "r²SCAN": 11, "PBEsol": -4}}, "VASP's_error_in_b_in_HSE06_percent": 0}}}, "about_the_shells": "No symmetry was imposed on the runs. The approximate point group has those of the crystal's operations that keep the nearby atoms within 0.07 Å (0.2 Å in a flexible network, if its bonds match), and the main spins and their couplings within 15%, in HSE06 or on a mesh if one was run. Spins and tensors are averaged over it, since the supercell and its k-point often have less symmetry than the defect. Where they split like nuclei by more than that, the group found is too low. A shell is the nuclei of one element that lie about as far from the defect's middle and whose principal values match within about 5% of the largest, by symmetry or by chance. Its values are their mean, and its place, neighbours and axis are those of one of them. Only the defect's own atoms, those with the most spin and the most strongly coupled are given, and none that lies nearly as close to the defect's image in the next cell. The values are for one frozen structure, whose spin can be gathered on fewer atoms than ESR finds. A real centre that hops or tunnels between like distortions shows their average, and one on another of the host's sites may differ.", "approximate_point_group": "Cs", "shells": [{"nucleus": "²⁹Si", "count": 1, "role": "the defect's own", "place_Å": "1.82 0.00 -0.40", "from_the_nearest_atom_with_the_most_spin_Å": 2.23, "neighbours": "3 O at 1.62 to 1.66 Å and 1 Si at 2.23 Å", "spin_on_each_atom": {"HSE06": 0.058, "DD-PBE0": 0.058, "r²SCAN": 0.06, "PBEsol": 0.061}, "spin_in_its_sphere_in_HSE06": {"s": 0.019, "p": 0.022}, "isotropic_a_MHz": {"HSE06": -185, "DD-PBE0": -184, "r²SCAN": -190, "PBEsol": -185}, "axial_b_MHz": {"HSE06": -8.16, "DD-PBE0": -8.2, "r²SCAN": -8.35, "PBEsol": -8.12}, "principal_values_in_HSE06_MHz": [-201, -177, -177], "axis_of_b_in_HSE06": "0.89 0.00 -0.46"}, {"nucleus": "²⁹Si", "count": 1, "role": "the defect's own and the one with the most spin in HSE06", "place_Å": "-0.40 0.00 -0.15", "neighbours": "3 O at 1.67 to 1.70 Å and 1 Si at 2.23 Å", "spin_on_each_atom": {"HSE06": 0.228, "DD-PBE0": 0.23, "r²SCAN": 0.224, "PBEsol": 0.215}, "spin_in_its_sphere_in_HSE06": {"s": 0.01, "p": 0.04, "d": 0.031}, "isotropic_a_MHz": {"HSE06": -83.9, "DD-PBE0": -80.3, "r²SCAN": -86.9, "PBEsol": -95.7}, "axial_b_MHz": {"HSE06": -18.3, "DD-PBE0": -18.6, "r²SCAN": -18.3, "PBEsol": -16.5}, "principal_values_in_HSE06_MHz": [-120, -66.3, -64.9], "axis_of_b_in_HSE06": "0.31 0.00 0.95"}, {"nucleus": "¹⁷O", "count": 2, "place_Å": "-1.08 -1.52 -0.49", "from_the_nearest_atom_with_the_most_spin_Å": 1.7, "neighbours": "1 Si at 1.70 Å and 2 Al at 1.82 to 1.88 Å", "spin_on_each_atom": {"HSE06": 0.082, "DD-PBE0": 0.083, "r²SCAN": 0.084, "PBEsol": 0.08}, "spin_in_its_sphere_in_HSE06": {"s": 0.01, "p": 0.05}, "isotropic_a_MHz": {"HSE06": -96.8, "DD-PBE0": -98.3, "r²SCAN": -101, "PBEsol": -92.6}, "core's_part_of_a_in_HSE06_MHz": 7.62, "axial_b_MHz": {"HSE06": -11.8, "DD-PBE0": -11.9, "r²SCAN": -12.1, "PBEsol": -11.0}, "principal_values_in_HSE06_MHz": [-120, -85.5, -84.5], "axis_of_b_in_HSE06": "0.13 0.76 -0.63", "quadrupole_coupling_eQVzz/h_MHz": {"HSE06": 3.51, "DD-PBE0": 3.53, "r²SCAN": 3.34, "PBEsol": 3.25}, "η_in_HSE06": 0.78}, {"nucleus": "²⁷Al", "count": 2, "place_Å": "-1.44 -1.35 -2.27", "from_the_nearest_atom_with_the_most_spin_Å": 2.72, "neighbours": "4 O at 1.77 to 1.82 Å", "spin_on_each_atom": {"HSE06": 0.151, "DD-PBE0": 0.152, "r²SCAN": 0.149, "PBEsol": 0.145}, "spin_in_its_sphere_in_HSE06": {"s": 0.009, "p": 0.022, "d": 0.015}, "isotropic_a_MHz": {"HSE06": 76.2, "DD-PBE0": 73.9, "r²SCAN": 76.7, "PBEsol": 91.2}, "axial_b_MHz": {"HSE06": 11.7, "DD-PBE0": 11.8, "r²SCAN": 11.6, "PBEsol": 11.2}, "principal_values_in_HSE06_MHz": [99.6, 64.7, 64.4], "axis_of_b_in_HSE06": "0.61 0.76 0.24", "quadrupole_coupling_eQVzz/h_MHz": {"HSE06": -3.03, "DD-PBE0": -3.07, "r²SCAN": -2.98, "PBEsol": -2.85}, "η_in_HSE06": 0.56}, {"nucleus": "¹⁷O", "count": 1, "place_Å": "-2.52 0.01 -2.61", "from_the_nearest_atom_with_the_most_spin_Å": 3.25, "neighbours": "3 Al at 1.77 to 1.82 Å", "spin_on_each_atom": {"HSE06": 0.056, "DD-PBE0": 0.056, "r²SCAN": 0.057, "PBEsol": 0.055}, "spin_in_its_sphere_in_HSE06": {"s": 0.007, "p": 0.033}, "isotropic_a_MHz": {"HSE06": -68.0, "DD-PBE0": -68.5, "r²SCAN": -71.7, "PBEsol": -67.4}, "core's_part_of_a_in_HSE06_MHz": 4.87, "axial_b_MHz": {"HSE06": -7.67, "DD-PBE0": -7.76, "r²SCAN": -8.05, "PBEsol": -7.37}, "principal_values_in_HSE06_MHz": [-83.3, -60.5, -60.0], "axis_of_b_in_HSE06": "0.88 0.00 0.47", "quadrupole_coupling_eQVzz/h_MHz": {"HSE06": 3.56, "DD-PBE0": 3.57, "r²SCAN": 3.42, "PBEsol": 3.36}, "η_in_HSE06": 0.37}, {"nucleus": "²⁷Al", "count": 2, "place_Å": "-1.47 -2.92 0.70", "from_the_nearest_atom_with_the_most_spin_Å": 3.23, "neighbours": "6 O at 1.84 to 1.98 Å", "spin_on_each_atom": {"HSE06": 0.011, "DD-PBE0": 0.011, "r²SCAN": 0.012, "PBEsol": 0.012}, "spin_in_its_sphere_in_HSE06": {"s": 0.004, "p": 0.005, "d": 0.002}, "isotropic_a_MHz": {"HSE06": 41.7, "DD-PBE0": 39.5, "r²SCAN": 43.9, "PBEsol": 50.2}, "axial_b_MHz": {"HSE06": 2.65, "DD-PBE0": 2.62, "r²SCAN": 2.68, "PBEsol": 2.65}, "principal_values_in_HSE06_MHz": [47.0, 39.1, 39.0], "axis_of_b_in_HSE06": "0.23 0.71 -0.67", "quadrupole_coupling_eQVzz/h_MHz": {"HSE06": -4.3, "DD-PBE0": -4.34, "r²SCAN": -4.13, "PBEsol": -4.14}, "η_in_HSE06": 0.56}, {"nucleus": "¹⁷O", "count": 2, "place_Å": "-0.15 -1.44 -3.56", "from_the_nearest_atom_with_the_most_spin_Å": 3.71, "neighbours": "4 Al at 1.82 to 2.00 Å", "spin_on_each_atom": {"HSE06": 0.032, "DD-PBE0": 0.032, "r²SCAN": 0.032, "PBEsol": 0.033}, "spin_in_its_sphere_in_HSE06": {"s": 0.004, "p": 0.014}, "isotropic_a_MHz": {"HSE06": -32.2, "DD-PBE0": -31.9, "r²SCAN": -33.8, "PBEsol": -35.3}, "core's_part_of_a_in_HSE06_MHz": 1.96, "axial_b_MHz": {"HSE06": -3.3, "DD-PBE0": -3.36, "r²SCAN": -3.59, "PBEsol": -3.19}, "principal_values_in_HSE06_MHz": [-38.8, -29.0, -28.8], "axis_of_b_in_HSE06": "-0.22 0.55 0.81", "quadrupole_coupling_eQVzz/h_MHz": {"HSE06": -1.02, "DD-PBE0": -1.01, "r²SCAN": -0.94, "PBEsol": -0.94}, "η_in_HSE06": 0.09}, {"nucleus": "²⁷Al", "count": 1, "place_Å": "-4.33 0.00 -2.87", "from_the_nearest_atom_with_the_most_spin_Å": 4.78, "neighbours": "6 O at 1.82 to 2.05 Å", "spin_on_each_atom": {"HSE06": 0.008, "DD-PBE0": 0.007, "r²SCAN": 0.008, "PBEsol": 0.009}, "spin_in_its_sphere_in_HSE06": {"s": 0.004, "p": 0.003, "d": 0.001}, "isotropic_a_MHz": {"HSE06": 35.1, "DD-PBE0": 33.0, "r²SCAN": 37.2, "PBEsol": 43.9}, "axial_b_MHz": {"HSE06": 1.77, "DD-PBE0": 1.76, "r²SCAN": 1.82, "PBEsol": 1.77}, "principal_values_in_HSE06_MHz": [38.7, 33.4, 33.3], "axis_of_b_in_HSE06": "1.00 0.00 0.01", "quadrupole_coupling_eQVzz/h_MHz": {"HSE06": 5.08, "DD-PBE0": 5.13, "r²SCAN": 4.83, "PBEsol": 4.92}, "η_in_HSE06": 0.79}], "agreement_between_methods": {"about": "Each is against HSE06. The overlap is 1 − Σ|s − s′|/Σ(|s| + |s′|) over all atoms, and is 1 where their spins are the same. The counts and the mean are over the shells above that have a principal value of 5 MHz or more in HSE06, and the mean is of the changes' sizes, in the principal value whose axis lies nearest to that of HSE06's largest.", "DD-PBE0": {"overlap_of_the_atoms'_spins": 0.99, "shells_with_the_same_sign_of_a": "8 of 8", "same_strongest_shell": true, "mean_change_in_the_largest_principal_value_percent": 2}, "r²SCAN": {"overlap_of_the_atoms'_spins": 0.99, "shells_with_the_same_sign_of_a": "8 of 8", "same_strongest_shell": true, "mean_change_in_the_largest_principal_value_percent": 4}, "PBEsol": {"overlap_of_the_atoms'_spins": 0.97, "shells_with_the_same_sign_of_a": "8 of 8", "same_strongest_shell": true, "mean_change_in_the_largest_principal_value_percent": 9}}, "host_crystal": {"space_group": "C2/m", "primitive_cell_Å": ["0.0000 2.9100 0.0000", "-1.3533 0.0000 5.4554", "5.9045 -1.4550 -0.0128"], "supercell_matrix": [[4, -1, 0], [1, -1, -2], [3, 2, 1]], "nearest_image_Å": 12.9}, "run_times": ["a rough start in PBEsol or PBEsol+U, an HSE06 relaxation, and the couplings in HSE06 and then in the three other methods, in VASP (190 atoms): 6,381 s on 16 vCPUs (AMD EPYC)."]}